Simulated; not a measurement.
{"formula": "CaPt2Sb2", "space_group": "P2_1/m", "property": "plasma frequency and Fermi velocity", "method": {"name": "r²SCAN", "program": "The DFT code and BoltzTraP2 26.3.1", "known_error": "In our tests on 28 metals, its plasma frequencies missed the measured ones by 13% in the median and were mostly too high, most of all in the magnets Fe and FeSn, at 1.7 and 2.6 times the measured."}, "notes": ["BoltzTraP2 interpolated the bands from 5291 irreducible k-points. The sums over the Fermi surface are at 300 K, without spin–orbit coupling. The plasma frequency is Drude's, unscreened. All electrons are taken to have one mean free path λ, which isn't calculated. Correlations that make electrons heavier are left out."], "values": {"plasma_frequency_eV": 3.74, "rms_fermi_velocity_1e5_m_per_s": 5.91, "resistivity_times_mean_free_path_1e-16_ohm_m2": 21.9, "lowest_plasma_frequency_eV": 2.57, "highest_plasma_frequency_eV": 4.7, "resistivity_times_mean_free_path_along_best_axis_1e-16_ohm_m2": 14.8, "resistivity_times_mean_free_path_along_worst_axis_1e-16_ohm_m2": 43.0}, "structure": {"cell": {"a": 4.924, "b": 4.533, "c": 10.27, "beta": 97.18}, "sites": [["Ca", "2e", 0.2226, 0.25, 0.2646], ["Pt", "2e", 0.2152, 0.25, 0.8751], ["Pt", "2e", 0.68, 0.25, 0.5002], ["Sb", "2e", 0.2049, 0.25, 0.6192], ["Sb", "2e", 0.7429, 0.25, 0.9843]], "relaxed_in": "r²SCAN", "starting_structure": "a calculated one from the Alexandria database"}, "ground_state": {"method": "r²SCAN", "program": "dft", "energy_above_hull_meV_per_atom": 68, "magnetic_order": "none"}, "notes_on_the_results": {"notes": ["The plasma frequency is 4.70 eV along b, 3.66 at 14° from a and 2.57 at 14° from the normal to the ab plane, with a root mean square of 3.74. On their own k-mesh, these sums have 0.35 states per eV and atom at the Fermi level.", "The resistivity times λ is 14.8 × 10⁻¹⁶ Ω m² along b, 21.8 at 9° from a and 43.0 at 9° from the normal to the ab plane, with a harmonic mean of 21.9."]}, "run_times": {"this_property": ["r²SCAN single point with band energies, 13 runs (10 atoms, 196 k-points): from 14 s (bands at 102 k-points) to 47 s (bands at 1,322 k-points) on 16 vCPUs (AMD EPYC), summing to 6.4 min.", "BoltzTraP2, band interpolation and Boltzmann transport, 4 runs (10 atoms, 5 bands): from 3 s (102 irreducible k-points) to 16 s (1,899 irreducible k-points) on 4 vCPUs (AMD EPYC), summing to 27 s.", "BoltzTraP2, band interpolation and Boltzmann transport (10 atoms, 5 bands, 5,291 irreducible k-points): 84 s on 32 vCPUs (AMD EPYC).", "Together these used 2.5 vCPU-hours."]}}